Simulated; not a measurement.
{"formula": "Ti2V2Ga3", "space_group": "Cmmm", "property": "Bader charges", "method": {"name": "r²SCAN, with Bader's analysis of the density", "program": "our DFT code", "known_error": "In our tests on over 100 crystals, our DFT code's and VASP's mean charges of an element differed by 0.01 e in the median, and by about 0.3 e at most, in perchlorates, where our DFT code's match a calculation with all the electrons."}, "notes": ["Sites are numbered by element in the order of the structure's list, and are given only where an element's atoms differ by 0.05 e or more.", "A Bader charge is not an oxidation state: in a salt it's usually smaller, and in an alloy it also counts how the atoms share the space.", "Our own script averages the atoms' charges, and gives any maximum of the density on a bond between two like atoms of a non-metal or metalloid to those atoms.", "Electrons between the atoms, as in an electride, count as an atom's unless the density has a maximum there."], "caution": "The crystal's structure or ground state is in some doubt; see the notes after the results.", "structure": {"cell": {"a": 4.158, "b": 18.566, "c": 2.661}, "sites": [["Ti", "4i", 0, 0.0733, 0], ["V", "4i", 0, 0.2139, 0], ["Ga", "2c", 0.5, 0, 0.5], ["Ga", "4j", 0, 0.3457, 0.5]], "relaxed_in": "r²SCAN", "starting_structure": "a calculated one from the Alexandria database"}, "values": {"mean_charges_e": {"Ti": 0.9, "V": 0.34, "Ga": -0.83}, "charges_of_unlike_sites_e": {"Ga1": -0.94, "Ga2": -0.78}, "mean_basin_volumes_Å3": {"Ti": 11.9, "V": 12.5, "Ga": 18.0}}, "ground_state": {"method": "r²SCAN", "program": "our DFT code", "energy_above_hull_meV_per_atom": 96, "magnetic_order": "ferromagnetic", "kind_of_order_is_decided_in_this_method": false}, "notes_on_the_results": {"notes": ["The remaining notes are on the crystal's structure and ground state.", "The magnetic order is undecided, since the lowest states are too close to rank with confidence. DFT often gives a metal weak moments that the real one lacks, so this one's may not be real."]}, "run_times": {"this_property": ["Our DFT code, r²SCAN single point with Bader charges (7 atoms, 864 k-points, spin-polarised): 37 s on 16 vCPUs (AMD EPYC)."]}}